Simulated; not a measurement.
{"formula": "Ba2ZrTiO6", "space_group": "Fm-3m", "property": "surface energy and band edges", "of": {"face": "(1 1 0)", "termination": "2 O, with Ba2ZrTiO2 at 1.49 Å beneath it as cut"}, "method": {"name": "r²SCAN on a slab, with HSE06 for the band edges that are marked so", "program": "dft", "known_error": "In our tests on ten faces, ionisation energies were on average 0.4 eV off in HSE06 and 0.8 in r²SCAN, and up to 1.1 and 1.7 too low (MgO), and seven faces' affinities 0.3 and 0.4 eV off on average, and up to 0.9 and 1.2; the surface energy is untested."}, "notes": ["The band edges are the crystal's own, and leave out the face's states in the gap.", "The cut isn't flat, but goes round some atoms.", "The cut breaks 25.3 Ba–O (2.90 Å) and 8.4 Ti–O (1.99 Å) bonds per nm², for the two new faces together.", "The slab is bare and stoichiometric. A learned potential (PET-OMat) chose its cut and starting positions, from which r²SCAN relaxed it, with its middle held. A reconstruction may have been missed.", "The remaining notes are on the crystal's structure and ground state.", "The gap in r²SCAN is typically 20 to 30% too narrow, by our tests."], "caution": "Some of these results are doubtful; see the notes after them.", "structure": {"cell": {"a": 8.191}, "sites": [["Ba", "8c", 0.25, 0.25, 0.25], ["Zr", "4a", 0, 0, 0], ["Ti", "4b", 0.5, 0.5, 0.5], ["O", "24e", 0.2573, 0, 0]], "relaxed_in": "r²SCAN", "starting_structure": "a calculated one from the Open Quantum Materials Database", "slab": {"atoms": 120, "thickness_A": 17.4, "surface_cell": {"a": 10.03, "b": 10.03, "gamma": 70.5}}}, "values": {"surface_energy_J_per_m2": 1.51, "ionisation_energy_eV": 6.46, "electron_affinity_eV": 3.65, "ionisation_energy_hse06_eV": 7.2, "electron_affinity_hse06_eV": 3.33, "gap_at_face_eV": 2.39, "filled_surface_states_above_valence_top_eV": 0.42, "tensile_surface_stress_averaged_over_directions_N_per_m": -1.1, "outer_atoms_move_out_from_slab_middle_A": {"O": -0.16}}, "ground_state": {"method": "r²SCAN", "program": "dft", "energy_above_hull_meV_per_atom": 1, "magnetic_order": "none"}, "notes_on_the_results": {"notes": ["Relaxing doubles the face's cell.", "It moves O atoms by up to 1.2 Å, so the values are of a face that has rearranged, and may no longer end as it was cut."]}, "run_times": {"this_property": ["The learned potential PET-OMat, first guess at the structure, which DFT may not use (10 atoms): 8 s on 4 vCPUs (AMD EPYC).", "The learned potential PET-OMat, screening and relaxations of candidate slabs, 3 runs (at most 128 atoms): from 42 s (1 face) to 5.2 min (8 faces) on 16 vCPUs (AMD EPYC), summing to 8.0 min.", "r²SCAN single point, 7 runs: from 9 s (10 atoms, 96 k-points) to 41 s (50 atoms, 16 k-points, cell with vacuum) on 4 vCPUs (AMD EPYC), summing to 2.5 min.", "r²SCAN single point, 9 runs (cell with vacuum): from 18 s (60 atoms, 4 k-points) to 58 s (120 atoms, 4 k-points) on 16 vCPUs (AMD EPYC), summing to 4.1 min.", "r²SCAN relaxation in a fixed cell, 8 runs (cell with vacuum): from 14 s (30 atoms, 9 k-points, 5 steps) to 2.1 min (120 atoms, 4 k-points, 11 steps) on 16 vCPUs (AMD EPYC), summing to 7.7 min.", "r²SCAN single point with band energies, 4 runs (cell with vacuum): from 31 s (50 atoms, 16 k-points, bands at 17 k-points) to 2.4 min (120 atoms, 4 k-points, bands at 14 k-points) on 16 vCPUs (AMD EPYC), summing to 5.2 min.", "r²SCAN single point with band energies (10 atoms, 4×4×4 k-mesh, bands at 1 k-point): 5 s on 4 vCPUs (AMD EPYC).", "HSE06 single point (10 atoms, 4×4×4 k-mesh): 9 s on 16 vCPUs (AMD EPYC).", "HSE06 single point, 3 runs (cell with vacuum): from 2.1 min (30 atoms, 9 k-points) to 78 min (60 atoms, 4 k-points) on 16 vCPUs, summing to 1.9 h.", "HSE06 single point (80 atoms, 4 k-points, cell with vacuum): 32 min on 32 vCPUs (AMD EPYC).", "Together these used 54 vCPU-hours.", "These runs were for 4 cuts of its faces together."]}}